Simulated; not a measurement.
{"formula": "CuGa5S8", "space_group": "P-42m", "property": "dielectric response", "method": {"name": "r²SCAN perturbation theory, at 0 K", "program": "dft", "known_error": "In our tests against measurements, in r²SCAN, electronic permittivities over 5, in transition metals' compounds, were typically 16% too high (12 crystals), and static ones under 20 in those compounds were 13% off (10, mostly measured at room temperature)."}, "notes": ["In our tests on crystals that have gaps under 1.5 eV and no Pb or Bi, the electronic permittivity was up to 40% off.", "Our six compounds of Cu had electronic permittivities 15 to 38% too high.", "The indices and the reflectance, at normal incidence, hold well below the gap and above the vibrations, and the polarisability is by Clausius and Mossotti's relation. A single permittivity is a mean over directions, and the single index and the reflectance follow from the mean electronic permittivity. The principal indices are listed lowest first, and the birefringence is their spread.", "Tensors have x along a and y in the plane of a and b, and a Born tensor is that of the atom at its site's listed position, with a row for each direction of the field. An element's sites are numbered in the structure's order.", "The listed frequencies are harmonic, at Γ and transverse, with each degenerate set given once. Stability away from Γ wasn't calculated.", "The static permittivity is for a cell that keeps its shape, so it leaves out any part from a piezoelectric strain.", "The remaining notes are on the crystal's structure and ground state.", "r²SCAN puts Cu's and Ag's filled d levels too high, so such a compound's gap is typically 0.6 to 1.1 eV too narrow, and can close."], "caution": "Some of these results are doubtful; see the notes after them.", "values": {"static_permittivity": 9.41, "electronic_permittivity": 6.15, "ionic_permittivity": 3.26, "refractive_index": 2.48, "principal_refractive_indices": [2.459, 2.459, 2.522], "birefringence": 0.064, "reflectance_below_the_gap": 0.181, "electronic_polarisability_Å3_per_formula_unit": 43.5, "static_permittivity_tensor": [[9.79, 0, 0], [0, 9.79, 0], [0, 0, 8.65]], "electronic_permittivity_tensor": [[6.05, 0, 0], [0, 6.05, 0], [0, 0, 6.36]], "born_charges_e": [{"site": "Cu", "mean": 0.59, "tensor": [[0.54, 0, 0], [0, 0.54, 0], [0, 0, 0.68]]}, {"site": "Ga1", "mean": 2.7, "tensor": [[2.37, 0, 0], [0, 2.37, 0], [0, 0, 3.35]]}, {"site": "Ga2", "mean": 2.68, "tensor": [[2.93, -0.39, 0], [0.47, 2.87, 0], [0, 0, 2.24]]}, {"site": "S1", "mean": -2.0, "tensor": [[-1.96, 0.5, -0.39], [0.5, -1.96, -0.39], [-0.38, -0.38, -2.07]]}, {"site": "S2", "mean": -1.51, "tensor": [[-1.67, 0.8, 0.14], [0.8, -1.67, 0.14], [-0.1, -0.1, -1.18]]}], "infrared_active_frequencies_cm-1": [73, 81, 103, 109, 144, 148, 165, 216, 230, 274, 279, 297, 341, 342, 351, 357, 370], "permittivity_that_each_adds": [0.03, 0.3, 0.04, 0.22, 0.15, 0.02, 0.18, 0.36, 0.0, 0.11, 0.08, 0.59, 0.14, 0.32, 0.26, 0.19, 0.26], "other_optical_frequencies_cm-1": [102, 112, 114, 227, 285, 303, 334, 347, 372, 387, 392], "highest_polar_longitudinal_frequency_cm-1": 398}, "structure": {"cell": {"a": 5.2, "c": 10.667}, "sites": [["Cu", "1a", 0, 0, 0], ["Ga", "1b", 0.5, 0.5, 0.5], ["Ga", "4m", 0, 0.5, 0.2459], ["S", "4n", 0.24, 0.24, 0.3822], ["S", "4n", 0.2547, 0.2547, 0.876]], "relaxed_in": "r²SCAN", "starting_structure": "a calculated one, made by putting other elements into a structure from the Materials Project or the Crystallography Open Database and relaxing it with the learned potential PET-OMat"}, "ground_state": {"method": "r²SCAN", "program": "dft", "energy_above_hull_meV_per_atom": 6, "magnetic_order": "none"}, "notes_on_the_results": {"notes": ["The k-mesh may be coarse for the vibrations. It wasn't refined further, since a small error in their forces would change the static permittivity by under 4%.", "Of the 3.26 that the ions add to the mean permittivity, 0.59 comes from the vibration at 297 cm⁻¹ (kinetic energy 71% S and 29% Ga), 0.36 from that at 216 cm⁻¹ (52% S, 24% Cu and 24% Ga) and 0.32 from that at 342 cm⁻¹ (73% S and 27% Ga). The lowest vibration that adds 0.1 or more is at 81 cm⁻¹ (54% Cu, 24% Ga and 21% S), and adds 0.30. The polar vibrations' mean frequency, weighted by what each adds and taken over inverse squares, is 171 cm⁻¹.", "The lowest optical vibration's kinetic energy is 67% Ga and 26% S, and the highest one's 67% S and 33% Ga.", "The remaining notes are on the crystal's structure and ground state.", "The crystal lies 6 meV per atom above another structure of this formula, one built by analogy with a form of CuIn₅Te₈, in space group C2."]}, "run_times": {"this_property": ["r²SCAN DFPT Γ-point phonons, permittivity and Born charges with their ground state (14 atoms, 75 k-points, further k-points of its own for the field's response): 90 s on 16 vCPUs (Intel Xeon)."]}}